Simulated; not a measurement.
{"formula": "Y2Zn2Si3", "space_group": "Cmcm", "property": "relaxed structure and formation energy", "method": {"name": "r²SCAN", "program": "dft", "known_error": "On alloys and other crystals with few anions or none in our tests, it missed measured formation enthalpies by 0.05 eV per atom and volumes by 1.5% on average. Its competing phases and elements may have used any of our builds. Put on one zero, their energies agreed within 0.13 meV per atom in nine of ten, but about one magnetic run in fifty ended in another state."}, "notes": ["A learned potential took the relaxation's first steps, and DFT finished it. No distortion of lower symmetry was looked for, except any that an order of spins or orbitals brings, so the crystal may be unstable against one.", "The hull is built from a list of measured and predicted phases of these elements, in the same method. Most of those were relaxed by a learned potential and then loosely by DFT, which in a few left the potential's cell as it was.", "In our tests the cohesive energies of 22 transition metals missed by 0.4 eV per atom on average, and a compound carries its elements' errors in proportion.", "The states at the Fermi level are averaged over about 0.1 eV.", "A label such as Y1 counts that element's sites, in the structure's order.", "The formation energy is relative to hcp Y (ferromagnetic in r²SCAN, unlike the real metal; the moments lower that metal by about 40 meV per Y atom), hcp Zn and diamond Si.", "Our list of phases has no other structure of this formula, so none was compared."], "values": {"formation_energy_eV_per_atom": -0.536, "energy_above_hull_meV_per_atom": 96, "cohesive_energy_eV_per_atom": 4.13, "band_gap_eV": 0.0, "states_at_fermi_level_per_eV_per_atom": 0.15, "unenhanced_sommerfeld_coefficient_mJ_per_K2_per_mol_of_atoms": 0.35, "density_g_per_cm3": 5.11, "volume_Å3_per_atom": 18.24, "magnetic_order": "none", "dimensions_of_bonding": 3, "is_polar": false, "nearest_neighbours_Å": {"Si–Si": 2.35, "Zn–Si": 2.4, "Y–Si": 2.98}, "neighbours": {"Y1": "9 Si (4 at 3.02, 4 at 3.06 and 1 at 3.12 Å) and 4 Zn at 3.36 Å", "Y2": "6 Si (4 at 2.98 and 2 at 3.07 Å) and 6 Zn (4 at 2.99 and 2 at 3.30 Å) [2 more Si at 3.58 Å]", "Zn": "4 Si (1 at 2.40, 2 at 2.51 and 1 at 2.89 Å), 1 Zn at 2.50 Å and 5 Y (2 at 2.99, 1 at 3.30 and 2 at 3.36 Å)", "Si1": "6 Zn (4 at 2.51 and 2 at 2.89 Å) and 3 Y (2 at 3.07 and 1 at 3.12 Å) [2 more Y at 3.58 Å]", "Si2": "2 Si at 2.35 and 2.36 Å, 1 Zn at 2.40 Å and 6 Y (2 at 2.98, 2 at 3.02 and 2 at 3.06 Å)"}, "shortest_distances_of_other_pairs_Å": {"Y–Y": 3.78}, "lowest_mixture_of_other_formulas": [{"formula": "Y3Zn2Si4", "space_group": "C2/m", "share_of_atoms": 0.735, "formation_energy_eV_per_atom": -0.728, "structure_is_from": "Alexandria"}, {"formula": "YZn3Si", "space_group": "I4mm", "share_of_atoms": 0.204, "formation_energy_eV_per_atom": -0.474, "structure_is_by_analogy": true}, {"formula": "Si", "share_of_atoms": 0.061}], "energy_above_that_mixture_meV_per_atom": 96}, "structure": {"cell": {"a": 4.084, "b": 18.394, "c": 6.799}, "sites": [["Y", "4c", 0, 0.0485, 0.25], ["Y", "4c", 0, 0.843, 0.25], ["Zn", "8f", 0, 0.323, 0.5665], ["Si", "4c", 0, 0.2183, 0.25], ["Si", "8f", 0, 0.4424, 0.0771]], "relaxed_in": "r²SCAN", "before_relaxation": {"source": "a calculated one from the Alexandria database", "space_group": "Cmcm", "cell": {"a": 4.113, "b": 18.453, "c": 6.814}, "sites": [["Y", "4c", 0, 0.0492, 0.25], ["Y", "4c", 0, 0.8447, 0.25], ["Zn", "8f", 0, 0.3209, 0.5633], ["Si", "4c", 0, 0.2194, 0.25], ["Si", "8f", 0, 0.4424, 0.0766]]}}, "notes_on_the_results": {"notes": ["No lower state came from starting with parallel spins.", "It has no gap, as the valence and conduction bands overlap, by at least 0.43 eV."]}, "run_times": {"relaxation_and_ground_state": ["The learned potential PET-MAD, first guess at the structure, which DFT may not use (14 atoms): 11 s on 4 vCPUs (Intel Xeon).", "r²SCAN single point, 4 runs (14 atoms): from 11 s (36 k-points, spin-polarised) to 21 s (120 k-points, spin-polarised, light settings) on 4 vCPUs (AMD EPYC), summing to 60 s.", "r²SCAN single point (14 atoms, 360 k-points): 9 s on 16 vCPUs (AMD EPYC).", "r²SCAN relaxation, 2 runs (14 atoms): 15 s (360 k-points, 5 steps) and 16 s (162 k-points, 7 steps) on 16 vCPUs (AMD EPYC).", "r²SCAN single point with band energies, 4 runs (14 atoms, 200 k-points): from 8 s (bands at 22 k-points) to 79 s (bands at 521 k-points) on 16 vCPUs, summing to 1.8 min.", "Together these used 44 vCPU-minutes."]}}